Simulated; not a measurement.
{"material": "Ce(111) on LaOCl(001) (matlockite structure)", "family": "metal films on oxides and halides", "design": {"metal": "Ce(111)", "substrate": "LaOCl(001)"}, "method": "The DFT code. r²SCAN+rVV10 with PAW at 450 eV, with spin where the film is Fe, Co, Ni or Cr. A film of four planes (six for Ga, Sb and Bi) is strained to share a cell with the ceramic's slab, usually of up to 140 atoms. PET-MAD picks the best of 16 placings, and DFT relaxes the ceramic's upper half and the film's two nearest planes, with the rest of the film rigid. Barriers use the bulk's HSE06 band edges. Each material's crystal, surface energy and band edges were calculated once beforehand, and aren't among a design's timed runs.", "check_against_measurements": {"summary": "The work of adhesion was compared with published wetting, mostly read at second hand (Harding 1970, Ogino 1973, Li 1992, Gladkikh 2015, and others). Nearly all is of liquid drops, whose works were divided by 0.78, the median ratio of the liquids' measured tensions to the calculated surface energies. On 46 pairs, changes were 0.73 J/m² off, against 0.84 for predicting none, but changes of substrate alone were no better than predicting none, and Fe, Co and Ni on silica came out about 1 J/m² too low. So the least change is supported only for a change of metal. A single contact angle, fitted to all pairs, does better, at 0.60. Pairs that reacted in the laboratory were left out, though some are allowed here, such as Ti on MgO. The angle was not scored, and the height and the barrier are unchecked. Three pairs that were found later, on Y₂O₃ and BaTiO₃, were missed by 0.4 to 0.6 J/m², and leave those figures nearly as they are. Only 16 of the listed crystals were compared, so the rest are unchecked, as are films of Sb, Bi and compounds.", "properties": {"work of adhesion": {"bar": "missed, with an error in a change of 0.73 J/m² where at most 0.45 was allowed, and 73% of signs right where 80% were needed", "least_change_taken_as_resolved": "0.8 J/m²"}}, "failed": {"a work of adhesion's change between two substrates": "an error in a change of 0.68 J/m², against a bar of 0.45 and 0.60 for predicting no change"}}, "no_result": "A structure did not settle.", "run_times": ["search of a film's placings with PET-MAD (96 atoms): 61 s on 16 vCPUs (AMD EPYC).", "r²SCAN+rVV10 relaxation of a slab, 9 runs (36 to 96 atoms): 3,912 to 6,415 s each on 16 vCPUs (AMD EPYC, Intel Xeon).", "r²SCAN+rVV10 relaxation of a slab (60 atoms): 32 s on 16 vCPUs (AMD EPYC)."]}